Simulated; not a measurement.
{"formula": "C11H11N3O", "space_group": "P2_1", "property": "band gap", "method": {"name": "HSE06, without phonons or spin–orbit coupling, but for the values that name the coupling", "program": "dft", "known_error": ""}, "notes": ["HSE06's band edges were sought on its k-mesh, at points where the ground state's bands lie at or near their edges, and where its own levels pointed to a narrower gap. So a place that symmetry doesn't fix is usually taken from those bands, and is only rough.", "Coordinates of k are in the reciprocal axes of the conventional cell."], "structure": {"cell": {"a": 7.883, "b": 7.318, "c": 8.233, "beta": 94.74}, "sites": [["C", "2a", 0.0299, 0, 0.1927], ["C", "2a", 0.0615, 0.8327, 0.7661], ["C", "2a", 0.091, 0.3788, 0.3416], ["C", "2a", 0.0948, 0.653, 0.833], ["C", "2a", 0.1532, 0.2639, 0.4689], ["C", "2a", 0.1707, 0.5487, 0.3277], ["C", "2a", 0.2428, 0.6267, 0.9284], ["C", "2a", 0.2887, 0.3158, 0.5761], ["C", "2a", 0.3068, 0.6023, 0.4339], ["C", "2a", 0.3606, 0.7722, 0.9621], ["C", "2a", 0.3689, 0.4853, 0.5606], ["H", "2a", -0.0018, 0.3946, 0.8991], ["H", "2a", 0.0225, 0.9364, 0.3119], ["H", "2a", 0.092, 0.1347, 0.4901], ["H", "2a", 0.1602, 0.0482, 0.1872], ["H", "2a", 0.1221, 0.6408, 0.2321], ["H", "2a", 0.2754, 0.4946, 0.9817], ["H", "2a", 0.3317, 0.2262, 0.6756], ["H", "2a", 0.3876, 0.0493, 0.9169], ["H", "2a", 0.3635, 0.7359, 0.4207], ["H", "2a", 0.4494, 0.159, 0.3351], ["H", "2a", 0.4839, -0.0369, 0.2259], ["O", "2a", 0.5003, 0.7617, 0.0469], ["N", "2a", 0.1673, 0.9693, 0.8007], ["N", "2a", 0.3093, 0.9366, 0.8957], ["N", "2a", 0.5065, 0.5298, 0.6659]], "relaxed_in": "r²SCAN+rVV10", "starting_structure": "a measured one from the Crystallography Open Database"}, "values": {"band_gap_eV": 3.09, "gap_type": "indirect, but nearly direct", "valence_top_at": "Γ", "conduction_bottom_at": "zone-boundary point k = (0.5, 0, −0.5)", "least_direct_gap_eV": 3.1, "least_direct_gap_at": "near k = (0.3, 0, −0.37)", "band_gap_with_spin_orbit_eV": 3.09}, "ground_state": {"method": "r²SCAN+rVV10", "program": "dft", "energy_above_hull_meV_per_atom": 193, "band_gap_eV": 2.33, "magnetic_order": "none"}, "notes_on_the_results": {"notes": ["Spin–orbit coupling doesn't change the gap in r²SCAN on this structure, and so is taken not to change HSE06's.", "The remaining notes are on the crystal's structure and ground state.", "Its volume ends 7% smaller and its cell's c ends 8% shorter than in the measured structure from which it began. The calculation leaves out thermal and zero-point expansion."]}, "run_times": {"this_property": ["HSE06 single point with band energies (52 atoms, 24 k-points, bands at 6 k-points): 44 s on 16 vCPUs (AMD EPYC).", "r²SCAN single point, 2 runs (52 atoms): 11 s (24 k-points) and 19 s (90 k-points) on 16 vCPUs (AMD EPYC).", "r²SCAN single point with band energies, 2 runs (52 atoms, 24 k-points): 16 s (bands at 25 k-points) and 23 s (bands at 77 k-points) on 16 vCPUs (AMD EPYC).", "r²SCAN+SOC single point with band energies (52 atoms, 24 k-points, with a search for the band edges over many further k-points): 96 s on 16 vCPUs (AMD EPYC).", "Together these used 56 vCPU-minutes.", "Of these, the runs added for a study of the band edges with spin–orbit coupling (methods run: r²SCAN, r²SCAN+SOC) used 44 vCPU-minutes.", "A calculation may also rest on runs that weren't added for it."]}}